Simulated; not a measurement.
{"formula": "C4H13N3NiO6V2", "space_group": "P-1", "property": "magnetic ground state among collinear orders", "method": {"name": "r²SCAN+rVV10", "program": "dft", "known_error": "On insulators without a U in our tests, it told rightly whether a magnet has a net moment or is an antiferromagnet in 124 of 135, missed measured ordered moments by 0.4 μB on average, and gave an order to 9 of 22 that really have none. Its competing phases and elements may have used one too. Put on one zero, their energies agreed within 0.13 meV per atom in nine of ten, but about one magnetic run in fifty ended in another state."}, "notes": ["The moments are spins alone, and a site's is that within a sphere whose radius is about 0.4 of its atom's shortest bond.", "A label such as N1 counts that element's sites, in the structure's order.", "Without a U, the gap in r²SCAN+rVV10 of a compound with moments on an open d shell can be several times too narrow."], "caution": "Some of these results are doubtful; see the notes after them.", "values": {"magnetic_order": "ferromagnetic", "kind_of_order_is_decided_in_this_method": false, "net_moment_μB_per_formula_unit": 2.0, "magnetisation_T": 0.086, "site_moments_μB": {"N1": 0.03, "Ni": 1.56, "V1": 0.03, "V2": 0.03, "O1": 0.05}, "list_of_orders": [{"order": "spins opposed in none of the Ni–Ni pairs at 3.11 Å, all at 7.13 Å, none at 7.23 Å and all at 8.21 Å", "energy_meV_per_magnetic_atom": -0.1}, {"order": "spins opposed in none of the Ni–Ni pairs at 3.11 Å, all at 7.13 Å, none at 7.23 Å and none at 8.21 Å", "energy_meV_per_magnetic_atom": -0.1}, {"order": "spins opposed in none of the Ni–Ni pairs at 3.11 Å, none at 7.13 Å, none at 7.23 Å and all at 8.21 Å", "energy_meV_per_magnetic_atom": 0.0}, {"order": "spins opposed in none of the Ni–Ni pairs at 3.11 Å, all at 7.13 Å, all at 7.23 Å and all at 8.21 Å", "energy_meV_per_magnetic_atom": 0.0}, {"order": "parallel spins", "energy_meV_per_magnetic_atom": 0}, {"order": "spins opposed in all of the Ni–Ni pairs at 3.11 Å, none at 7.13 Å, none at 7.23 Å and all at 8.21 Å", "energy_meV_per_magnetic_atom": 1.6}]}, "structure": {"cell": {"a": 7.232, "b": 7.983, "c": 10.089, "alpha": 102.55, "beta": 102.94, "gamma": 98.07}, "sites": [["N", "2i", 0.1031, 0.1475, 0.3536], ["N", "2i", 0.195, 0.4054, 0.2188], ["N", "2i", 0.332, 0.0484, 0.1804], ["H", "2i", -0.0154, 0.0634, 0.3561], ["H", "2i", 0.0501, 0.6545, 0.6088], ["H", "2i", 0.097, 0.4687, 0.1716], ["H", "2i", 0.1455, 0.3557, 0.5377], ["H", "2i", 0.2138, 0.8407, 0.2495], ["H", "2i", 0.2132, 0.5894, 0.4134], ["H", "2i", 0.2579, 0.0212, 0.4945], ["H", "2i", 0.3225, 0.4401, 0.1955], ["H", "2i", 0.3423, 0.9656, 0.0913], ["H", "2i", 0.3821, 0.4507, 0.4167], ["H", "2i", 0.3982, 0.1958, 0.4585], ["H", "2i", 0.4641, 0.919, 0.3301], ["H", "2i", 0.4489, 0.1493, 0.2131], ["Ni", "2i", 0.0779, 0.1382, 0.1443], ["V", "2i", 0.223, 0.2433, 0.8743], ["V", "2i", 0.3216, 0.6511, 0.8912], ["C", "2i", 0.0996, 0.3291, 0.4228], ["C", "2i", 0.2311, 0.4552, 0.3738], ["C", "2i", 0.2783, 0.0832, 0.411], ["C", "2i", 0.3271, 0.9588, 0.2927], ["O", "2i", 0.0709, 0.1196, 0.9367], ["O", "2i", 0.1884, 0.8024, 0.8815], ["O", "2i", 0.1744, 0.4607, 0.9093], ["O", "2i", 0.1841, 0.1617, 0.7069], ["O", "2i", 0.3937, 0.6015, 0.748], ["O", "2i", 0.4724, 0.2613, 0.9593]], "relaxed_in": "r²SCAN+rVV10", "starting_structure": "a measured one from the Crystallography Open Database"}, "ground_state": {"method": "r²SCAN+rVV10", "program": "dft", "energy_above_hull_meV_per_atom": 78}, "notes_on_the_results": {"notes": ["By their coarse meshes of k-points, the list's energies can be several meV off.", "The magnetic order is undecided, since the lowest states are too close to rank with confidence. One of them has opposed spins and no net moment, and the values are for another.", "No state is clearly lower than this one, of those found from 17 collinear starts. The list's distances and energies, per Ni, are from rougher runs with fewer k-points, on the structure relaxed from parallel spins. With the full k-points, and relaxed only where that promised a gain, the best other state lies 0.1 meV per Ni lower. That is so slight that parallel spins are shown by convention. In the rougher runs, an opposed order at +1.7 meV per Ni has a gap in r²SCAN+rVV10 that is 0.10 eV wider than parallel spins'. The list leaves out further states, from 0.0 up."]}}